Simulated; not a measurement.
{"film": "amorphous In–Mg oxide (In:Mg = 5:1)", "atoms_in_a_cell": {"In": 50, "Mg": 10, "O": 85}, "method": "Plane-wave PAW calculations in our DFT code, on periodic amorphous cells of 52 to 72 metal atoms, which a learned potential quenched and r²SCAN relaxed. The other methods are single points there, and the nuclei are at rest. DD-PBE0 has 1/ε∞ of exact exchange, and HISS is a double range-separated hybrid. DD-RSH-CAM has Thomas and Fermi's range here, counting any filled outer d shells, which isn't fitted to ε(q) as the published method's is. In the gaps that share is 0.254 and that range 1.26 Å⁻¹, while for ε∞ DD-PBE0's share is 1.11 over r²SCAN's ε∞ of the cell. The structures are from the one k-point (¼, ¼, ¼), and the levels and masses from a 2×2×2 mesh that includes Γ. Permittivities are by perturbation theory, with the field on a shifted 2×2×2 mesh in r²SCAN, and at that one k-point in DD-PBE0, which lowered a hybrid's ε∞ by 1% in a cell of InGaZnO₄. The middle of the smooth cutoff is at 540 eV, or 510 in the hybrids and 570 in TASK, and the ageing's trials were at 330.", "film's_making": "The film is modelled by 6 cubic and periodic cells of 145 atoms, with no surface and no hydrogen of their own. They're fully oxidised (In at +3, Mg at +2), so no cation dopes them, and they have no carriers. A learned potential cooled each from a melt, at 30 K/ps from 1,900 to 700 K, at no pressure. Its cations began mixed at random, and cells so small can't show whether they would separate. 2 more of this film's cells were dropped for beginning to crystallise. r²SCAN relaxed the cells to zero pressure, though a cube keeps a shear stress, mostly of 1 to 2 GPa, and aged them: it put a vacancy (neutral, and +2) or a proton at each O, or a hydride beside each metal atom, relaxed, undid that and relaxed again, and kept forms that were over 0.04 eV lower with no O–O or metal–metal bond. A wider search can still find lower ones. A sputtered or ALD film isn't made so, and its structure may differ.", "definitions": "The gap is from the highest filled level to the lowest empty one. The former is a localised tail state, so it isn't a Tauc gap. An edge's zero is the electrostatic potential within 0.5 Å of the O nuclei, less the free atom's, as a mean. It depends on the PAW datasets, so only changes between films in one method mean anything. Those aren't band offsets, since the zero moves with O's neighbours, as a core level does. The mass is the mean of three at the conduction band's minimum, with no carriers. The ions' part is harmonic and at fixed strain, and one soft mode can raise it greatly, so a film's is its cells' median. A metal atom is bonded to each O within 2.65 Å for In and 2.65 Å for Mg. The number of atoms that a state is spread over is the inverse of the sum of their shares' squares. Bragg strength is the mean of the three largest |⟨exp(ik·r)⟩|², and crystal-like atoms are counted by Steinhardt's q₆, each for the more ordered of the cations and the anions. A cell that passed 0.35 or 25% was dropped.", "known_errors": "The following tests are of the same methods in amorphous In–Ga–Zn oxides, and not in this film. In one cell of InGaZnO₄, Γ alone gave gaps within 0.05 eV (1.1%) of this mesh's in r²SCAN, TASK, HSE06, PBE0, DD-RSH-CAM and G₀W₀, and finer meshes raised r²SCAN's ε∞ by 0.4%. G₀W₀'s gap there, at Γ, was 21% wider from HSE06 than from r²SCAN. Before any ageing, eight cells of InGaZnO₄ that were three times as large had mean gaps at Γ 11 ± 4% narrower in r²SCAN and 7 ± 2% in HSE06 than eight of 168 atoms (with standard errors). So the gap isn't converged in size, probably since a larger cell holds a deeper tail state. In r²SCAN those cells were 1.3 ± 0.8% denser, and their mean bonds 0.1 to 0.2% longer. For ten cells drawn at random across the films, r²SCAN in VASP (at 600 eV, with its own PAW datasets) gave gaps at Γ 1.2 to 2.7% narrower than our DFT code's, and pressures of 0.8 to 1.1 GPa, which our DFT code's stiffnesses turn into 0.8 to 1.2% more volume. With harder datasets, at 750 eV and Γ alone, one of them had −0.6 GPa.", "lab_check": "Measured amorphous oxides with Sn, Si or Mg were compared with the nearest of our films, or with a mean of two. Films with W, Al, Hf or any other added cation weren't checked, nor were any masses, edges or permittivities. Four densities, of In–Si and In–Sn oxides, were 7.2% off in r²SCAN (root mean square), and their changes by 60% of the measured ones, which misses our bars of 5 and 50%. In–Si's three were 5 to 9% too high and In–Sn's 4% too low, but they were measured in different ways. With no bar set, ours were 16 and 21% denser than an ALD Sn–Zn oxide and SnO₂ from solution. The peaks of nine In–O, Sn–O and Zn–O bond lengths were 0.8% off (root mean square), within our bar of 2%. Against six measured gaps of oxides with Sn or Mg, HSE06's were 17 to 45% too narrow (31% on average), which misses our bar of 15%, r²SCAN's 63% and TASK's 36%, while DD-RSH-CAM's were on average 18% too wide. HISS's and DD-PBE0's were 12 and 15% off, either way (root mean squares). No method gave the changes from film to film better than guessing none, though the papers' ways of reading a gap differ by about as much as their films do. A measured gap is an extrapolated onset, which leaves out the tail states that set these.", "cell": 2, "structure_in_r²SCAN": {"cube's_side_Å": 12.3661, "positions_Å": ["In 5.893 2.148 1.732", "In 9.352 7.409 3.942", "In 7.346 1.369 10.526", "In 12.317 2.524 3.562", "In 8.121 10.494 8.861", "In 8.805 4.629 6.264", "In 3.713 0.047 12.300", "In 5.042 12.066 5.235", "In 0.235 5.709 2.724", "In 8.035 4.459 12.115", "In 9.783 11.105 11.770", "In 8.642 0.786 4.146", "In 11.539 11.587 2.665", "In 4.105 9.408 7.866", "In 1.080 4.085 9.855", "In 6.528 9.629 5.485", "In 0.883 10.196 7.128", "In 1.960 9.809 10.365", "In 7.834 7.537 7.467", "In 4.590 10.404 2.263", "In 0.887 6.870 8.197", "In 3.383 4.234 4.111", "In 2.005 0.460 8.899", "In 10.956 8.016 1.068", "In 3.462 7.109 2.664", "In 2.619 0.577 2.889", "In 2.750 3.240 7.499", "In 4.960 6.089 6.537", "In 12.288 4.835 5.834", "In 10.357 2.243 10.360", "In 3.762 6.302 9.595", "In 0.570 0.330 11.954", "In 2.253 7.242 5.525", "In 9.351 3.608 2.986", "In 5.022 5.263 0.522", "In 2.325 3.308 1.189", "In 6.532 5.211 3.383", "In 6.169 3.095 5.626", "In 11.598 4.095 0.097", "In 6.800 4.239 9.086", "In 11.764 2.175 7.297", "In 9.944 5.634 9.485", "In 1.532 6.507 12.064", "In 4.386 2.836 10.700", "In 8.237 8.139 11.318", "In 10.957 8.996 9.477", "In 1.698 9.410 1.260", "In 8.320 1.262 7.323", "In 6.730 11.270 0.168", "In 8.289 10.258 2.843", "Mg 9.426 1.195 1.123", "Mg 10.808 7.960 6.593", "Mg 2.588 10.187 4.547", "Mg 1.063 0.245 5.404", "Mg 9.921 10.603 5.789", "Mg 11.319 11.888 8.577", "Mg 5.315 0.640 8.038", "Mg 6.923 7.985 1.762", "Mg 12.278 8.868 4.003", "Mg 4.666 8.505 11.831", "O 3.758 8.680 1.307", "O 5.477 5.737 8.520", "O 0.680 8.901 8.908", "O 11.303 7.240 3.075", "O 4.790 10.639 12.151", "O 8.275 5.599 8.274", "O 3.247 1.070 10.574", "O 8.217 9.729 6.856", "O 1.136 4.724 7.578", "O 4.311 3.058 0.421", "O 8.357 2.972 4.830", "O 3.080 6.824 7.509", "O 11.749 6.160 0.434", "O 5.585 6.631 2.232", "O 6.112 0.930 12.142", "O 9.493 0.253 6.044", "O 5.335 10.975 7.123", "O 2.643 9.236 6.375", "O 0.610 10.579 5.043", "O 12.098 9.636 2.084", "O 7.764 10.327 10.996", "O 0.553 2.410 5.619", "O 9.158 0.862 11.450", "O 2.058 1.190 0.866", "O 10.053 10.931 9.679", "O 4.159 3.965 6.130", "O 1.499 5.321 4.472", "O 6.468 7.730 12.197", "O 7.338 0.086 8.791", "O 11.275 4.250 10.210", "O 5.401 3.346 3.638", "O 7.842 1.712 2.357", "O 4.621 0.345 2.031", "O 5.829 2.227 9.322", "O 10.698 4.034 7.014", "O 6.162 1.147 6.266", "O 11.216 12.107 0.660", "O 11.065 7.092 8.541", "O 0.532 0.510 3.474", "O 5.862 8.068 6.867", "O 8.953 6.123 11.268", "O 4.029 6.358 4.638", "O 0.961 2.344 8.721", "O 2.009 11.059 12.102", "O 3.011 12.317 4.904", "O 2.544 10.843 2.577", "O 10.391 1.693 2.950", "O 0.194 7.091 6.190", "O 3.257 4.068 9.446", "O 2.615 10.821 8.627", "O 10.490 8.920 4.924", "O 7.084 11.559 4.359", "O 3.879 8.568 9.843", "O 2.344 2.630 3.284", "O 11.964 2.156 11.625", "O 11.200 4.364 4.030", "O 8.615 8.402 9.227", "O 10.284 1.312 8.498", "O 1.078 8.548 11.797", "O 8.571 5.552 3.232", "O 6.051 4.450 11.099", "O 7.521 8.532 3.975", "O 7.580 3.189 7.375", "O 8.614 11.561 1.134", "O 3.423 4.996 2.075", "O 6.737 4.212 1.382", "O 10.303 8.939 11.583", "O 6.689 5.209 5.551", "O 11.091 9.961 7.428", "O 1.437 4.326 11.913", "O 8.444 3.272 10.307", "O 4.701 10.087 4.376", "O 9.824 11.319 3.769", "O 3.478 1.314 7.655", "O 3.782 6.501 11.726", "O 0.363 11.921 10.017", "O 9.255 6.727 6.048", "O 8.963 8.377 1.742", "O 9.642 3.494 0.794", "O 0.409 0.023 7.275", "O 6.513 9.920 1.786", "O 1.566 6.186 9.978", "O 1.985 8.382 3.828", "O 0.313 3.756 1.886", "O 1.572 7.007 1.705"], "greatest_shear_stress_from_being_held_cubic_GPa": 1.8}, "network_in_r²SCAN": {"percent_of_atoms_by_their_number_of_bonds": {"In": {"4": 4, "5": 34, "6": 62}, "Mg": {"5": 80, "6": 20}, "O": {"3": 13, "4": 85, "5": 2}}, "bonds'_quartiles_Å": {"In–O": [2.116, 2.168, 2.236], "Mg–O": [2.018, 2.077, 2.15]}, "percent_of_linked_polyhedra_that_share": {"a corner": 68, "an edge": 30, "a face": 2}, "radius_of_a_cell's_widest_void_to_the_nuclei_Å": 2.6, "Bragg_strength": 0.27, "percent_of_crystal-like_atoms": 8, "mean_Bader_charges_e": {"In": 1.92, "Mg": 1.75, "O": -1.34}}, "edge_states_in_HSE06": {"highest_filled": {"atoms_that_it_is_spread_over": 8, "percent_on": {"In": 6, "Mg": 1, "O": 93}}, "lowest_empty": {"atoms_that_it_is_spread_over": 130, "percent_on": {"In": 43, "Mg": 4, "O": 53}}}, "warnings_on_these_values": ["DD-PBE0's ε∞: coarse_field_mesh"], "values": {"gap, in eV": {"r²SCAN": 1.14, "TASK": 2.02, "HSE06": 2.05, "HISS": 2.94, "DD-PBE0": 2.78, "DD-RSH-CAM": 3.44}, "valence edge against a reference at the O atoms, in eV": {"r²SCAN": -10.45, "TASK": -10.97, "HSE06": -11.13, "HISS": -12.15, "DD-PBE0": -11.57, "DD-RSH-CAM": -12.27}, "conduction edge against a reference at the O atoms, in eV": {"r²SCAN": -9.31, "TASK": -8.95, "HSE06": -9.08, "HISS": -9.21, "DD-PBE0": -8.79, "DD-RSH-CAM": -8.83}, "electron's effective mass, in m₀": {"r²SCAN": 0.212, "TASK": 0.267, "HSE06": 0.232}, "optical permittivity ε∞": {"r²SCAN": 4.34, "DD-PBE0": 3.92}, "ions' part of the static permittivity": {"r²SCAN": 10.6}, "density, in g/cm³": {"r²SCAN": 6.45}, "mean In–O bond, in Å": {"r²SCAN": 2.185}, "mean Mg–O bond, in Å": {"r²SCAN": 2.1}, "mean number of bonds of In": {"r²SCAN": 5.58}, "mean number of bonds of Mg": {"r²SCAN": 5.2}, "mean number of bonds of O": {"r²SCAN": 3.89}}, "ageing_in_r²SCAN": {"trials": 484, "distinct_lower_forms_found,_summed_over_their_rounds": 3, "lower_forms_taken": 1, "each_cell's_fall_in_energy_eV": [0.2], "like_trials_afterwards_at_random_sites": 24, "falls_of_over_0.04_eV_in_those": []}, "note_on_the_runs": "A run of the ageing, or of its test, holds up to about 50 relaxations, of which only the longest gives the steps and atoms below. A figure in a warning there is one run's.", "run_times": ["anneals by molecular dynamics, and relaxations with a learned potential, and not DFT, 3 runs (145 atoms): 120 to 794 s each on one shared H100.", "r²SCAN relaxation of the atoms and the volume, in our DFT code, 2 runs (145 atoms): 49 to 60 s each on 16 vCPUs (AMD EPYC).", "rough r²SCAN relaxations that age the cell, in our DFT code, 162 runs (144 to 146 atoms): 107 to 1,438 s each on 8 vCPUs (AMD EPYC, Intel Xeon).", "r²SCAN relaxations of the ageing's lower forms, in our DFT code (145 atoms): 61 s on 16 vCPUs (AMD EPYC).", "permittivities by perturbation theory, in r²SCAN and then DD-PBE0, in our DFT code (145 atoms): 81 s on one H100.", "single points in r²SCAN, TASK, HSE06, HISS, DD-PBE0, DD-RSH-CAM, with the search for lower states, in our DFT code (145 atoms): 139 s on one H100.", "effective masses by perturbation theory, in r²SCAN, TASK and HSE06, in our DFT code (145 atoms): 21 s on one H100.", "r²SCAN relaxations that test the cell's ageing, in our DFT code (144 atoms): 1,037 s on 16 vCPUs (Intel Xeon)."]}